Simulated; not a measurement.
{"formula": "Y2O3", "space_group": "Ia-3", "property": "a dopant's or impurity's charge states, levels and formation energy", "of": {"defect": "interstitial P"}, "series": ["Guests between the atoms in Y2O3 (Ia-3)", "P between the atoms in different crystals"], "results": {"r²SCAN": {"method": {"name": "r²SCAN supercell at one k-point, searched from several starting structures in PBEsol, corrected for its size, and set against HSE06's band edges, with the energies of the states that are stable or nearly so from a larger supercell of 160 atoms", "program": "VASP 6.6.1 for the supercells and the alignment of the band edges, and our DFT code for the host's permittivities, gap in HSE06 and competing phases, with our own scripts for the search, the relaxations and the size correction", "known_error": "As it's run here, against 10 measured levels of interstitials (all in Si or Ge), this method was 0.08 eV off on average, or 7% of the gap (18% at worst), where guessing mid-gap is 27% off. Any that it didn't find in the gap (2) count as at its edge. That passed our mark. The tests of the method as it's run here weren't blind: the calculation, and our rules for which values count, were refined after results on those cases had been seen, though nothing was fitted to them. Formation energies were checked only for 8 interstitial 3d metals in Si, and were 0.43 eV (16%) from measured ones on average, and mostly too low.", "formation_energies": "They are VASP's, all lowered by 0.05 eV, which is our DFT code's difference from it on single points at a charge of +3, each with its own elements. That is because VASP's PAW files here are lighter."}, "values": {"host_band_gap_in_HSE06_eV": 5.65, "stable_charges": [5, 3, 1, -1, -3], "transition_levels": [{"charges": "+5/+3", "above_valence_band_eV": 2.07, "below_conduction_band_eV": 3.58}, {"charges": "+3/+1", "above_valence_band_eV": 3.23, "below_conduction_band_eV": 2.42}, {"charges": "+1/-1", "above_valence_band_eV": 3.66, "below_conduction_band_eV": 2.0}, {"charges": "-1/-3", "above_valence_band_eV": 4.07, "below_conduction_band_eV": 1.58}], "formation_energy_with_fermi_level_at_valence_band_top_eV": {"+5": -9.94, "+3": -5.79, "+2": -1.99, "+1": 0.68, "0": 4.66, "-1": 7.99, "-2": 12.41, "-3": 16.13}, "formation_energy_with_fermi_level_in_mid_gap_eV": 2.69, "growth_for_these_energies": {"favours_the_defect": "most", "chemical_potentials_from_elements_at_0_K_eV": {"P": -0.07}, "in_equilibrium_with": ["solid YP from the Materials Project", "solid YPO₄ from the Materials Project"]}, "capture_of_a_carrier": {"charge_before": -1, "captures": "hole", "zero_phonon_line_eV": 3.33, "relaxation_energy_eV": 1.25, "mean_phonon_energy_meV": null, "huang_rhys_factor": null, "classical_barrier_to_nonradiative_capture_eV": null, "emission_peak_if_radiative_eV": 2.08, "emission_width_at_300_K_eV": null}}, "bader_charges": {"method": "Bader's partition of r²SCAN's density in our DFT code, on VASP's structures and spins, in units of e. They are usually much smaller than formal charges.", "by_the_cell's_charge": {"+5": {"guest": 3.87, "nearest_neighbours": [{"element": "O", "count": 4, "mean_charge": -1.58, "in_the_perfect_crystal": -1.47}]}, "+3": {"guest": 2.29, "nearest_neighbours": [{"element": "O", "count": 3, "mean_charge": -1.57, "in_the_perfect_crystal": -1.47}]}, "+1": {"guest": 0.8, "nearest_neighbours": [{"element": "O", "count": 2, "mean_charge": -1.52, "in_the_perfect_crystal": -1.47}]}, "−1": {"guest": -0.48, "nearest_neighbours": [{"element": "O", "count": 1, "mean_charge": -1.48, "in_the_perfect_crystal": -1.47}]}, "−3": {"guest": -1.75, "nearest_neighbours": [{"element": "Y", "count": 4, "mean_charge": 2.08, "in_the_perfect_crystal": 2.21}, {"element": "O", "count": 2, "mean_charge": -1.45, "in_the_perfect_crystal": -1.47}]}}}, "second_code": {"method": "Our DFT code repeated the stable states in r²SCAN as single points on VASP's structures and spins, with its own PAW files and its own energies of the elements. It then searched each for a lower electronic state, with the spin free and the atoms held. The structures, the band edges, any change in a larger supercell and any hydrogen-like estimate are taken from the first calculation, so those aren't checked.", "levels_above_valence_band": {"(+5/+3)": {"VASP_eV": 2.07, "dft_eV": 2.11, "difference_as_percent_of_the_gap": 0.6}, "(+3/+1)": {"VASP_eV": 3.23, "dft_eV": 3.24, "difference_as_percent_of_the_gap": 0.1}, "(+1/−1)": {"VASP_eV": 3.66, "dft_eV": 3.65, "difference_as_percent_of_the_gap": 0.0}, "(−1/−3)": {"VASP_eV": 4.07, "dft_eV": 4.05, "difference_as_percent_of_the_gap": -0.4}}, "formation_energy_from_the_elements_in_mid_gap": {"VASP_eV": 2.66, "dft_eV": 2.61, "difference_as_percent": -1.8}, "search_by_charge": {"+5": "It found no state more than 0.05 eV lower.", "+3": "It found no state more than 0.05 eV lower.", "+1": "It found no state more than 0.05 eV lower.", "−1": "It found no state more than 0.05 eV lower.", "−3": "It found no state more than 0.05 eV lower."}}, "g0w0": {"method": "Our DFT code ran G₀W₀ from r²SCAN, without spin–orbit coupling, on the host's own cell, with a k-mesh of 2×2×2, and on the defect's closed shells, with the supercell's 80 sites and one k-point. A closed shell's quasiparticle gives the level with the atoms held, and our own code corrects that for the cell's size, taking its charge as a point. VASP's energy of the relaxation that follows is added where an electron leaves, and subtracted where one arrives. A level that takes several electrons at once is the mean of its steps. These levels weren't converged in the cell's size or checked against measurements, and a d or f level can depend strongly on the functional from which G₀W₀ starts.", "host's_gap_eV": 6.19, "levels": {"(+3/+1)": {"r²SCAN's_level_as_percent_of_HSE06's_gap": 57, "G₀W₀'s_level_above_its_valence_band_eV": 3.54, "as_percent_of_its_gap": 57, "steps": [{"from_charge": 3, "to_charge": 2, "G₀W₀'s_level_with_the_atoms_held_eV": 5.54, "r²SCAN's_relaxation_energy_eV": 1.32, "change_in_a_larger_supercell_eV": -0.03}, {"from_charge": 1, "to_charge": 2, "G₀W₀'s_level_with_the_atoms_held_eV": 1.89, "r²SCAN's_relaxation_energy_eV": 1.02, "change_in_a_larger_supercell_eV": -0.02}]}, "(+1/−1)": {"r²SCAN's_level_as_percent_of_HSE06's_gap": 65, "G₀W₀'s_level_above_its_valence_band_eV": 4.0, "as_percent_of_its_gap": 65, "steps": [{"from_charge": 1, "to_charge": 0, "G₀W₀'s_level_with_the_atoms_held_eV": 6.03, "r²SCAN's_relaxation_energy_eV": 1.53, "change_in_a_larger_supercell_eV": -0.06}, {"from_charge": -1, "to_charge": 0, "G₀W₀'s_level_with_the_atoms_held_eV": 2.35, "r²SCAN's_relaxation_energy_eV": 1.25, "change_in_a_larger_supercell_eV": -0.04}]}, "(−1/−3)": {"r²SCAN's_level_as_percent_of_HSE06's_gap": 72, "G₀W₀'s_level_above_its_valence_band_eV": 4.48, "as_percent_of_its_gap": 72, "steps": [{"from_charge": -1, "to_charge": -2, "G₀W₀'s_level_with_the_atoms_held_eV": 6.74, "r²SCAN's_relaxation_energy_eV": 1.74, "change_in_a_larger_supercell_eV": -0.02}, {"from_charge": -3, "to_charge": -2, "G₀W₀'s_level_with_the_atoms_held_eV": 3.1, "r²SCAN's_relaxation_energy_eV": 1.02, "change_in_a_larger_supercell_eV": -0.14}]}}}}, "HSE06": {"method": {"name": "HSE06 supercell at one k-point, with the atoms relaxed from where r²SCAN left them after a search in PBEsol, and corrected for its size, with r²SCAN's changes of energy in a larger supercell of 160 atoms", "program": "Our DFT code, after the semilocal runs in VASP 6.6.1, with our own scripts for the search, the relaxations and the size correction", "known_error": "As it's run here, against 9 measured levels of interstitials (all in Si or Ge), this method was 0.13 eV off on average, or 12% of the gap (28% at worst), where guessing mid-gap is 26% off. Any that it didn't find in the gap (2) count as at its edge. That missed our pass mark, since it lacked over a fifth of the levels. It gave no value for 1 more. The tests of the method as it's run here weren't blind: the calculation, and our rules for which values count, were refined after results on those cases had been seen, though nothing was fitted to them."}, "values": {"host_band_gap_eV": 5.65, "stable_charges": [5, 3, 1, -1, -3], "transition_levels": [{"charges": "+5/+3", "above_valence_band_eV": 2.29, "below_conduction_band_eV": 3.37}, {"charges": "+3/+1", "above_valence_band_eV": 3.27, "below_conduction_band_eV": 2.39}, {"charges": "+1/-1", "above_valence_band_eV": 3.73, "below_conduction_band_eV": 1.92}, {"charges": "-1/-3", "above_valence_band_eV": 4.11, "below_conduction_band_eV": 1.54}]}}, "DD-RSH-CAM": {"method": {"name": "DD-RSH-CAM supercell at one k-point, with the atoms relaxed from where r²SCAN left them after a search in PBEsol, and corrected for its size, with r²SCAN's changes of energy in a larger supercell of 160 atoms", "program": "Our DFT code, after the semilocal runs in VASP 6.6.1, with our own scripts for the search, the relaxations and the size correction", "known_error": "As it's run here, against 9 measured levels of interstitials (all in Si or Ge), this method was 0.23 eV off on average, or 20% of the gap (54% at worst), and mostly too high, where guessing mid-gap is 26% off. Any that it didn't find in the gap (2) count as at its edge. That missed our pass mark, since it lacked over a fifth of the levels. It gave no value for 1 more. The tests of the method as it's run here weren't blind: the calculation, and our rules for which values count, were refined after results on those cases had been seen, though nothing was fitted to them."}, "values": {"host_band_gap_eV": 7.08, "stable_charges": [5, 3, 1, -1, -3], "transition_levels": [{"charges": "+5/+3", "above_valence_band_eV": 3.63, "below_conduction_band_eV": 3.45}, {"charges": "+3/+1", "above_valence_band_eV": 4.39, "below_conduction_band_eV": 2.69}, {"charges": "+1/-1", "above_valence_band_eV": 4.84, "below_conduction_band_eV": 2.24}, {"charges": "-1/-3", "above_valence_band_eV": 5.16, "below_conduction_band_eV": 1.92}]}}}, "agreement": "The functionals r²SCAN, HSE06 and DD-RSH-CAM agree that this defect can turn positive (a donor level) or negative (an acceptor level), and that it is stable at a charge of +5, +3, +1, −1 and −3. A level counts here however deep it is, and needn't dope the crystal. Of the levels that can be compared, (+5/+3) differs most: r²SCAN, HSE06 and DD-RSH-CAM put it 37%, 41% and 51% of the way up their gaps, and differ by 14% of the gap. These results aren't independent: the hybrids start from r²SCAN's structures and spins, or from each other's, and try no other charge, and r²SCAN takes HSE06's band edges.", "formation_energy_from_the_elements_in_mid_gap": {"about": "The guest comes from its element at 0 K, and any atom that it replaces returns to its own, so no compound limits their chemical potentials. The Fermi level is in the middle of HSE06's gap, and each method has its own lowest charge there. The elements have r²SCAN's structures and magnetic orders in each method, but for weak moments and moves worth under 0.05 eV, and any change that r²SCAN found in a larger supercell is added in each. Unless it's noted otherwise, the r²SCAN and rev-vdW-DF2 values are VASP's, shifted by our DFT code's difference from it on single points in r²SCAN. The HSE06 value comes from the same code and supercells as its levels, with no dispersion forces. The rev-vdW-DF2 value comes from single points in VASP on r²SCAN's structures and spins, at each charge within 0.5 eV of the lowest in r²SCAN. HSE06's and rev-vdW-DF2's formation energies haven't been checked against measurements.", "r²SCAN": {"program": "VASP, shifted towards our DFT code", "charge": 3, "energy_eV": 2.61}, "HSE06": {"program": "our DFT code", "charge": 3, "energy_eV": 2.43, "by_charge_with_fermi_level_at_valence_band_top_eV": {"+5": -10.63, "+3": -6.05, "+1": 0.48, "−1": 7.95, "−3": 16.17}}, "rev-vdW-DF2": {"program": "VASP, shifted towards our DFT code", "charge": 3, "energy_eV": 2.9}, "agreement": {"on_the_sign": "they agree", "spread_eV": 0.47, "spread_as_percent_of_the_mean_size": 18}}, "explaining_quantities": {"about": "These are for the first supercell, and the charges that came out stable, except those whose energy is only an estimate. Each functional relaxes from the last one's structure, and stops once it's predicted to gain under 8 meV more (16 in r²SCAN, after its first step), so distances may be a few hundredths of an Å off its own minimum, or still the last one's. One k-point can split bonds that should be equal, by as much as 6% for a soft centre in a narrow gap, and so a splitting of that size doesn't show a real distortion. A guest's move off its site may be false too. Orbitals are Kohn–Sham ones at the supercell's one k-point, which misses the band edges, and count from that functional's own valence-band top with no correction for the cell's charge, so they aren't transition levels. The nearest atoms needn't all be bonded.", "host_band_edges_on_r²SCAN's_structure_with_the_mean_potentials_aligned": {"r²SCAN": {"valence_band_top_eV": 0.0, "conduction_band_bottom_eV": 4.67}, "HSE06": {"valence_band_top_eV": -0.74, "conduction_band_bottom_eV": 4.92}}, "host_static_permittivity_in_r²SCAN_principal_values": [12.8, 12.8, 12.8], "r²SCAN": {"moments_and_shares": "within VASP's atomic spheres", "by_charge": {"+5": {"nearest_atoms_Å": {"O": [1.54, 1.55, 1.55, 1.55]}, "largest_move_of_a_host_atom_Å": 0.99, "the_cell's_moment_μB": 0, "highest_filled_orbital": {"eV": -0.14, "percent_on_the_guest": 0}, "lowest_empty_orbital": {"eV": 4.08, "percent_on_the_guest": 2}}, "+3": {"nearest_atoms_Å": {"O": [1.61, 1.61, 1.61], "Y": [2.74]}, "largest_move_of_a_host_atom_Å": 1.07, "the_cell's_moment_μB": 0, "highest_filled_orbital": {"eV": 0.44, "percent_on_the_guest": 21}, "lowest_empty_orbital": {"eV": 4.67, "percent_on_the_guest": 2}}, "+1": {"nearest_atoms_Å": {"O": [1.66, 1.7], "Y": [2.62, 2.75]}, "largest_move_of_a_host_atom_Å": 0.89, "the_cell's_moment_μB": 0, "highest_filled_orbital": {"eV": 2.0, "percent_on_the_guest": 35}, "lowest_empty_orbital": {"eV": 4.52, "percent_on_the_guest": 12}}, "-1": {"nearest_atoms_Å": {"O": [1.69], "Y": [2.5, 2.52, 2.58]}, "largest_move_of_a_host_atom_Å": 1.93, "the_cell's_moment_μB": 0, "highest_filled_orbital": {"eV": 1.91, "percent_on_the_guest": 34}, "lowest_empty_orbital": {"eV": 4.8, "percent_on_the_guest": 11}}, "-3": {"nearest_atoms_Å": {"Y": [2.47, 2.53, 2.57, 2.92], "O": [2.77, 2.89]}, "largest_move_of_a_host_atom_Å": 2.87, "the_cell's_moment_μB": 0, "highest_filled_orbital": {"eV": 2.12, "percent_on_the_guest": 32}, "lowest_empty_orbital": {"eV": 5.0, "percent_on_the_guest": 0}}}}, "HSE06": {"moments_and_shares": "Hirshfeld's and Voronoi's, in our DFT code", "by_charge": {"+5": {"nearest_atoms_Å": {"O": [1.54, 1.54, 1.54, 1.54]}, "largest_move_of_a_host_atom_Å": 0.99, "the_cell's_moment_μB": 0, "highest_filled_orbital": {"eV": -0.15, "percent_on_the_guest": 0}, "lowest_empty_orbital": {"eV": 5.17, "percent_on_the_guest": 1}}, "+3": {"nearest_atoms_Å": {"O": [1.61, 1.61, 1.61], "Y": [2.72]}, "largest_move_of_a_host_atom_Å": 1.03, "the_cell's_moment_μB": 0, "highest_filled_orbital": {"eV": 0.62, "percent_on_the_guest": 32}, "lowest_empty_orbital": {"eV": 5.71, "percent_on_the_guest": 1}}, "+1": {"nearest_atoms_Å": {"O": [1.65, 1.69], "Y": [2.62, 2.74]}, "largest_move_of_a_host_atom_Å": 0.86, "the_cell's_moment_μB": 0, "highest_filled_orbital": {"eV": 2.32, "percent_on_the_guest": 48}, "lowest_empty_orbital": {"eV": 5.63, "percent_on_the_guest": 26}}, "-1": {"nearest_atoms_Å": {"O": [1.68], "Y": [2.49, 2.52, 2.57]}, "largest_move_of_a_host_atom_Å": 1.93, "the_cell's_moment_μB": 0, "highest_filled_orbital": {"eV": 2.25, "percent_on_the_guest": 50}, "lowest_empty_orbital": {"eV": 5.93, "percent_on_the_guest": 17}}, "-3": {"nearest_atoms_Å": {"Y": [2.47, 2.53, 2.56, 2.93], "O": [2.76, 2.87]}, "largest_move_of_a_host_atom_Å": 2.87, "the_cell's_moment_μB": 0, "highest_filled_orbital": {"eV": 2.45, "percent_on_the_guest": 51}, "lowest_empty_orbital": {"eV": 6.02, "percent_on_the_guest": 1}}}}, "DD-RSH-CAM": {"moments_and_shares": "Hirshfeld's and Voronoi's, in our DFT code", "by_charge": {"+5": {"nearest_atoms_Å": {"O": [1.52, 1.52, 1.52, 1.52]}, "largest_move_of_a_host_atom_Å": 1.0, "the_cell's_moment_μB": 0, "highest_filled_orbital": {"eV": -0.15, "percent_on_the_guest": 0}, "lowest_empty_orbital": {"eV": 6.64, "percent_on_the_guest": 1}}, "+3": {"nearest_atoms_Å": {"O": [1.59, 1.59, 1.59], "Y": [2.69]}, "largest_move_of_a_host_atom_Å": 0.98, "the_cell's_moment_μB": 0, "highest_filled_orbital": {"eV": 0.98, "percent_on_the_guest": 37}, "lowest_empty_orbital": {"eV": 7.2, "percent_on_the_guest": 1}}, "+1": {"nearest_atoms_Å": {"O": [1.63, 1.66], "Y": [2.62, 2.76]}, "largest_move_of_a_host_atom_Å": 0.85, "the_cell's_moment_μB": 0, "highest_filled_orbital": {"eV": 2.85, "percent_on_the_guest": 50}, "lowest_empty_orbital": {"eV": 7.28, "percent_on_the_guest": 21}}, "-1": {"nearest_atoms_Å": {"O": [1.66], "Y": [2.5, 2.51, 2.56]}, "largest_move_of_a_host_atom_Å": 1.92, "the_cell's_moment_μB": 0, "highest_filled_orbital": {"eV": 2.7, "percent_on_the_guest": 52}, "lowest_empty_orbital": {"eV": 7.45, "percent_on_the_guest": 5}}, "-3": {"nearest_atoms_Å": {"Y": [2.48, 2.55, 2.57, 2.93], "O": [2.78, 2.89]}, "largest_move_of_a_host_atom_Å": 2.88, "the_cell's_moment_μB": 0, "highest_filled_orbital": {"eV": 2.92, "percent_on_the_guest": 54}, "lowest_empty_orbital": {"eV": 7.48, "percent_on_the_guest": 1}}}}}, "structure": {"host": {"relaxed_in": "r²SCAN", "relaxed_by": "our DFT code", "cell": {"a": 10.609}, "sites": [["Y", "8a", 0, 0, 0], ["Y", "24d", 0.2826, 0, 0.25], ["O", "48e", 0.0983, 0.1408, 0.6299]], "starting_structure": "a measured one from the Crystallography Open Database"}, "defect_in_r²SCAN": {"supercell_vectors_Å": [[0.0, 0.0, -10.609], [0.0, 10.609, 0.0], [10.609, 0.0, 0.0]], "the_16_nearest_atoms_from_the_guest_by_charge_Å": {"+5": [["O", -0.88, 0.87, 0.93], ["O", -0.87, -0.86, -0.94], ["O", 0.84, 0.95, -0.88], ["O", 0.82, -0.96, 0.89], ["O", 1.95, -1.43, -1.53], ["O", 1.96, 1.41, 1.56], ["Y", -2.9, -0.01, 0.02], ["Y", 2.95, -0.02, 0.02], ["Y", 0.54, 2.92, 0.42], ["Y", 0.59, -0.17, -2.94], ["Y", 0.59, 0.14, 2.96], ["Y", 0.55, -2.95, -0.38], ["O", -0.95, 1.28, -3.67], ["O", -3.43, 1.37, -1.61], ["O", -0.95, -1.31, 3.7], ["O", -0.5, 3.81, -1.27]], "+3": [["O", -1.58, 0.22, 0.2], ["O", 0.22, 0.2, -1.58], ["O", 0.19, -1.58, 0.22], ["Y", -1.58, -1.58, -1.58], ["Y", 1.74, 2.11, -0.85], ["Y", 2.1, -0.85, 1.75], ["Y", -0.85, 1.75, 2.11], ["O", 2.98, 0.44, 0.04], ["O", 0.04, 2.99, 0.44], ["O", 0.44, 0.04, 2.99], ["O", -2.45, 0.13, -2.56], ["O", 0.13, -2.56, -2.46], ["O", -2.56, -2.45, 0.13], ["Y", 1.74, -3.27, -1.02], ["Y", -3.27, -1.02, 1.74], ["Y", -1.02, 1.74, -3.27]], "+1": [["O", -0.08, -1.44, 0.83], ["O", -1.3, 0.89, 0.63], ["Y", -0.31, 0.0, 2.6], ["Y", 2.56, -0.21, -0.99], ["O", 1.34, 1.37, -1.99], ["Y", -0.23, 2.74, -0.92], ["Y", -0.37, -2.82, -0.92], ["O", 1.14, -1.65, -2.23], ["Y", -0.29, -0.04, -3.04], ["O", -1.92, -1.41, -1.92], ["Y", -3.02, 0.24, -0.88], ["O", -1.68, 1.58, -2.25], ["O", 1.09, 1.65, 3.12], ["Y", 1.97, -2.7, 1.86], ["O", 3.61, 1.29, 0.21], ["O", 3.47, -1.56, 0.63]], "-1": [["O", -0.73, 1.46, 0.45], ["Y", 0.63, -2.06, -1.26], ["Y", 0.67, 0.93, 2.25], ["Y", -2.22, 0.46, -1.22], ["O", 1.82, 1.99, 0.5], ["Y", -1.67, -1.9, 1.55], ["O", -0.8, -0.99, -2.75], ["O", -0.99, 1.99, -2.25], ["O", 2.22, -0.65, -2.24], ["Y", 0.47, 3.18, -0.89], ["O", -0.88, -0.5, 3.19], ["O", -0.89, -3.29, -0.05], ["O", -3.31, -0.89, 0.38], ["Y", 0.59, 0.67, -3.34], ["Y", 3.17, 1.0, -0.99], ["O", 2.02, -0.87, 2.82]], "-3": [["Y", 2.19, -0.81, -0.8], ["Y", -1.28, 2.16, -0.33], ["Y", -1.23, -0.68, 2.15], ["O", 0.44, -1.9, -1.97], ["O", -2.49, 0.83, 1.2], ["Y", 1.48, 1.6, 1.95], ["O", 2.98, 0.82, 0.56], ["O", -2.31, 1.01, -1.91], ["O", -2.26, -2.22, 0.74], ["Y", -1.02, -0.56, -3.07], ["O", 0.32, 3.29, 0.98], ["Y", -1.06, -3.19, -0.91], ["O", -0.06, 0.82, 3.43], ["Y", -3.49, -0.5, -0.47], ["O", 2.83, -2.09, 0.94], ["O", -0.09, 3.2, -1.91]]}}}, "notes": {"on all the methods": ["Charges from +5 to −3 were calculated, in a supercell of 80 atoms whose images lie 10.6 Å apart. There, at one mean-value k-point, away from Γ, VASP relaxed 142 defect structures with PBEsol, and then, with r²SCAN, the best at each charge that the defect held. A relaxation stops, often at its first step in the second functional, once it is predicted to gain under 4 meV more in the first or 8 meV in the second (16 after its first step), and that gain is counted. One that runs out of steps may have up to 50 meV left. The size correction (after Kumagai and Oba) uses a static permittivity of 12.8. Of the structures in PBEsol, 84 began from random places, at charges of +5, +3, +1, 0, −1, −2 and −3. Where PBEsol left other forms near the best there, the lowest few were relaxed in r²SCAN too. Last, 18 in PBEsol began from the best structure of a nearby charge. That stage, with its finds carried to nearby charges, lowered the first supercell's own state by 0.08 eV at −1, 1.13 eV at −2 and 1.99 eV at −3.", "Only its likeliest places and some random ones were calculated, so a lower one may have been missed.", "A guest that takes a host atom's site, and leaves that atom between the others, can count as this defect too, but the search often misses such forms. The values aren't compared with those of the two as separate defects, which may cost less.", "Only the nearest neighbours are listed, so longer bonds may be left out.", "Every value leaves out spin–orbit coupling, which in r²SCAN hardly changes the host's gap.", "The host was relaxed with its symmetry kept. On a coarser k-mesh that both codes took, VASP's gap with the supercell's PAW files differs from our DFT code's in HSE06 by −0.007 eV (−0.1%), and in DD-RSH-CAM by −0.018 eV (−0.3%).", "DD-RSH-CAM's share of exact exchange comes from the electronic permittivity in r²SCAN, and wasn't made self-consistent. Fitted to the screening in the random-phase approximation on r²SCAN's bands, its inverse range is 1.37 Å⁻¹.", "The search can still miss a lower structure. In 91 settled defects of a random sample, twelve further random starting structures at each charge that they held lowered the least energy at some Fermi level by over 0.1 eV in 11, in r²SCAN's first supercell. The median of those falls was 0.4 eV (17% of the gap), and the largest 1.9 eV. Counting unstable charges too, 27 of 424 states fell by over 0.1 eV. This record's values include no such further random structures.", "At a charge of −1, the stage with random starts replaced the search's earlier state, for a gain of under 0.5 eV. That earlier state didn't go on to any larger supercell or hybrid, where it could be the lower. ", "To scale any error here, 0.1 eV is 1.8% of this crystal's gap in HSE06. The tests and other runs of ours that the methods' notes cite mostly used earlier builds of the programs."], "on r²SCAN": ["Aligned by the mean electrostatic potential, HSE06's valence-band top lies 0.74 eV below r²SCAN's, and its conduction-band bottom 0.24 eV above r²SCAN's, whose gap is 4.67 eV with the supercell's settings. Unless it is said below, a deep level stays put while those edges move, so its depth changes by that edge's shift.", "With r²SCAN, VASP also relaxed the states that are stable or nearly so in a larger supercell, of 160 atoms whose images lie 15.0 Å apart, and corrected them likewise. That changed their energies by −0.03 eV at +5, +0.03 eV at +4, +0.09 eV at +3, +0.06 eV at +2, +0.03 eV at +1, −0.03 eV at 0, −0.07 eV at −1, −0.08 eV at −2 and −0.22 eV at −3. The results include those changes, while the structures and the relaxation that follows a capture are the first cell's. Any other charge takes the change of the nearest one that was repeated. Counting from the valence-band top, the first cell alone gave (+5/+3) at 2.02 eV; (+3/+1) at 3.26 eV; (+1/−1) at 3.71 eV; (−1/−3) at 4.15 eV.", "The level (+5/+3) takes more than one electron at once (negative U), and there the charge +4 lies 1.29 eV higher. The level (+3/+1) takes more than one electron at once (negative U), and there the charge +2 lies 0.56 eV higher. The level (+1/−1) takes more than one electron at once (negative U), and there the charge 0 lies 0.33 eV higher. The level (−1/−3) takes more than one electron at once (negative U), and there the charge −2 lies 0.36 eV higher.", "At a charge of −3, it has 4 Y at 2.47 to 2.92 Å and 2 O at 2.77 to 2.89 Å, and 2 O atoms have moved 2.4 to 2.9 Å away from it. At a charge of −1, it has 1 O at 1.69 Å, and one O atom has moved 1.9 Å off its site. At a charge of +1, it has 2 O at 1.66 to 1.70 Å, and one O atom has moved 0.9 Å off its site. At a charge of +3, it has 3 O at 1.61 Å, and one Y atom has moved 1.1 Å away from it. At a charge of +5, it has 4 O at 1.55 Å, and 2 O atoms have moved 0.9 to 1.0 Å towards it.", "From its element at 0 K, whatever else that would form, it costs 0.08 eV less.", "At a charge of −1 the defect can capture a hole from the valence-band top, which frees 3.33 eV. The atoms then rearrange, by 11.2 amu^½ Å in mass-weighted distance, and give 1.25 eV to phonons, so the emission peaks at 2.08 eV. Of that relaxation, 0.34 eV is the correction for the cell's size, mostly for the ions' polarisation beyond it. The motion and its forces are only those within the cell. An atom moves by 1.5 Å or more, even to the nearest copy of the final structure. Any error in HSE06's gap passes into these energies. So this capture's relaxation probably includes a step from one well to another, which one pair of parabolas doesn't describe, and no phonon energy, Huang–Rhys factor, barrier or width is given. This capture is at the level (0/−1), 3.33 eV above the valence-band top and 2.33 eV below the conduction-band bottom. That isn't among the levels above, since the state at a charge of 0 misses being stable by 0.33 eV where it comes nearest. In that state, with one unpaired electron and 87% of the atoms' spin on one P, one Y and two O, it has 2 O at 1.81 to 1.85 Å. The hole is taken from its band's edge, though by this method it first traps itself in this crystal, by 0.51 eV, which would lower the zero-phonon line by as much. In our tests of an earlier version of this method in GaN, emission peaks were 0.15 to 0.9 eV too low, or 4 to 26% of its gap.", "At a charge of +5 the correction for the cell's size is 4.4 eV. It takes the charge as a point, and hasn't been tested here at so high a charge, so what rests on that state is less sure than usual.", "With the Fermi level at the valence-band top, the formation energy is −6.57 eV at a charge of +4. By these runs that charge is never stable.", "O₂ is taken as no richer than at 1000 K and 1 bar, and all else is at 0 K. With the Fermi level less than 1.99 eV above the valence-band top, or less than 0.28 eV below the conduction-band bottom, its energy is below zero, so it would form until it had pushed the Fermi level back.", "The size correction reaches 4.4 eV in the first supercell, so the energy at a charge of +5 and +3 is less sure. HSE06 often makes so wide a gap too narrow, by a few tenths of an eV or, in the widest, by over 2 eV, so levels may lie further from one edge or both than is given, and one just inside the true gap may be missed. The edges' error also passes into the formation energies of charged states, and of those with a shallow or localised carrier.", "The chemical potentials rest on energies at 0 K in r²SCAN, by our DFT code, of the elements, the host and any competing phases, each relaxed within its symmetry and searched for lower magnetic states in small cells. Those phases were picked from lists of known and predicted crystals by earlier calculations and learned potentials' estimates, so one may have been missed. Unmeasured cells that seem to be only the host with a little of the guest weren't counted.", "At a charge of −3 it has in effect taken one O's site in the first supercell, so the atom without a site is the host's."], "on HSE06": ["Our DFT code then relaxed the perfect cell and nine of the defect's structures in HSE06, on the same lattice. The perfect cell's atoms hardly moved. The valence-band top and the gap of 5.65 eV are HSE06's by our DFT code for the crystal's own cell, whose atoms were relaxed likewise, but on a k-mesh and with its symmetry kept. That hardly changed the gap.", "At each structure's end our DFT code searched for a lower electronic state, with the net spin free. The atoms were held in that search, so it can miss a state that is lower only once they have moved. For the states that count it found none more than 0.03 eV lower.", "With r²SCAN, VASP also relaxed the states that are stable or nearly so in a larger supercell, of 160 atoms whose images lie 15.0 Å apart, and corrected them likewise. That changed their energies by −0.03 eV at +5, +0.03 eV at +4, +0.09 eV at +3, +0.06 eV at +2, +0.03 eV at +1, −0.03 eV at 0, −0.07 eV at −1, −0.08 eV at −2 and −0.22 eV at −3. HSE06 wasn't run in that cell, and its energies at those charges are given the same changes. Any other charge takes the change of the nearest one that was repeated.", "As the Fermi level rises through the gap, the defect's charge goes from +5 to +3, then +1, then −1, then −3. (+5/+3) lies 2.29 eV above the valence-band top and 3.37 eV below the conduction-band bottom. It takes more than one electron at once (negative U), and there the charge +4 lies 1.17 eV higher. (+3/+1) lies 3.27 eV above the valence-band top and 2.39 eV below the conduction-band bottom. It takes more than one electron at once (negative U), and there the charge +2 lies 0.62 eV higher. (+1/−1) lies 3.73 eV above the valence-band top and 1.92 eV below the conduction-band bottom. It takes more than one electron at once (negative U), and there the charge 0 lies 0.42 eV higher. (−1/−3) lies 4.11 eV above the valence-band top and 1.54 eV below the conduction-band bottom. It takes more than one electron at once (negative U), and there the charge −2 lies 0.44 eV higher.", "Counting from the valence-band top, the study from r²SCAN's energies, in the same gap, has (+5/+3) at 2.07 eV; (+3/+1) at 3.23 eV; (+1/−1) at 3.66 eV; (−1/−3) at 4.07 eV.", "At a charge of −3, it has 4 Y at 2.47 to 2.93 Å and 2 O at 2.76 to 2.87 Å, and 2 O atoms have moved 2.4 to 2.9 Å away from it. At a charge of −1, it has 1 O at 1.68 Å, and one O atom has moved 1.9 Å off its site. At a charge of +1, it has 2 O at 1.65 to 1.69 Å, and one O atom has moved 0.9 Å off its site. At a charge of +3, it has 3 O at 1.61 Å, and one Y atom has moved 1.0 Å away from it. At a charge of +5, it has 4 O at 1.54 Å, and 2 O atoms have moved 1.0 Å towards it.", "The defect's own relaxation in HSE06 gained 0.03 eV at +5, 0.03 eV at +4, 0.03 eV at +3, 0.03 eV at +2, 0.02 eV at +1, 0.01 eV at 0, 0.01 eV at −1, 0.01 eV at −2 and 0.01 eV at −3.", "The following capture's numbers are only for information, and aren't settled, since one of its two states isn't counted as stable. At a charge of −1 the defect can capture a hole from the valence-band top, which frees 3.31 eV. The atoms then rearrange, by 11.1 amu^½ Å in mass-weighted distance, and give 1.32 eV to phonons, so the emission peaks at 2.00 eV. Of that relaxation, 0.34 eV is the correction for the cell's size, mostly for the ions' polarisation beyond it. The motion and its forces are only those within the cell. An atom moves by 1.5 Å or more, even to the nearest copy of the final structure. Any error in HSE06's gap passes into these energies. So this capture's relaxation probably includes a step from one well to another, which one pair of parabolas doesn't describe, and no phonon energy, Huang–Rhys factor, barrier or width is given. This capture is at the level (0/−1), 3.31 eV above the valence-band top and 2.34 eV below the conduction-band bottom. That isn't among the levels above, since the state at a charge of 0 misses being stable by 0.42 eV where it comes nearest. In that state, with one unpaired electron and 84% of the atoms' spin on one P, one Y and two O, it has 2 O at 1.80 to 1.83 Å.", "At a charge of +5 the correction for the cell's size is 3.4 eV. It takes the charge as a point, and hasn't been tested here at so high a charge, so what rests on that state is less sure than usual.", "HSE06 often makes so wide a gap too narrow, by a few tenths of an eV or, in the widest, by over 2 eV, so levels may lie further from one edge or both than is given, and one just inside the true gap may be missed."], "on DD-RSH-CAM": ["Our DFT code then relaxed the perfect cell and nine of the defect's structures in DD-RSH-CAM, on the same lattice. The perfect cell's atoms moved by up to 0.01 Å, which gained 0.03 eV, and the defect's structures were given the same moves beforehand. The valence-band top and the gap of 7.08 eV are DD-RSH-CAM's by our DFT code for the crystal's own cell, whose atoms were relaxed likewise, but on a k-mesh and with its symmetry kept. That hardly changed the gap. DD-RSH-CAM's share of exact exchange falls from 100% at short range to 27% at long range, which is the inverse of the crystal's electronic permittivity, and is half way between at 0.3 Å.", "At each structure's end our DFT code searched for a lower electronic state, with the net spin free. The atoms were held in that search, so it can miss a state that is lower only once they have moved. For the states that count it found none more than 0.03 eV lower.", "With r²SCAN, VASP also relaxed the states that are stable or nearly so in a larger supercell, of 160 atoms whose images lie 15.0 Å apart, and corrected them likewise. That changed their energies by −0.03 eV at +5, +0.03 eV at +4, +0.09 eV at +3, +0.06 eV at +2, +0.03 eV at +1, −0.03 eV at 0, −0.07 eV at −1, −0.08 eV at −2 and −0.22 eV at −3. DD-RSH-CAM wasn't run in that cell, and its energies at those charges are given the same changes. Any other charge takes the change of the nearest one that was repeated.", "As the Fermi level rises through the gap, the defect's charge goes from +5 to +3, then +1, then −1, then −3. (+5/+3) lies 3.63 eV above the valence-band top and 3.45 eV below the conduction-band bottom. It takes more than one electron at once (negative U), and there the charge +4 lies 0.86 eV higher. (+3/+1) lies 4.39 eV above the valence-band top and 2.69 eV below the conduction-band bottom. It takes more than one electron at once (negative U), and there the charge +2 lies 0.65 eV higher. (+1/−1) lies 4.84 eV above the valence-band top and 2.24 eV below the conduction-band bottom. It takes more than one electron at once (negative U), and there the charge 0 lies 0.47 eV higher. (−1/−3) lies 5.16 eV above the valence-band top and 1.92 eV below the conduction-band bottom. It takes more than one electron at once (negative U), and there the charge −2 lies 0.45 eV higher.", "Counting from the valence-band top, the study from r²SCAN's energies, in HSE06's gap of 5.7 eV, has (+5/+3) at 2.07 eV; (+3/+1) at 3.23 eV; (+1/−1) at 3.66 eV; (−1/−3) at 4.07 eV. That puts (+5/+3) 3.58 eV, (+3/+1) 2.42 eV, (+1/−1) 2.00 eV and (−1/−3) 1.58 eV below HSE06's conduction-band bottom.", "At a charge of −3, it has 4 Y at 2.48 to 2.93 Å and 2 O at 2.78 to 2.89 Å, and 2 O atoms have moved 2.4 to 2.9 Å away from it. At a charge of −1, it has 1 O at 1.66 Å, and one O atom has moved 1.9 Å off its site. At a charge of +1, it has 2 O at 1.63 to 1.66 Å, and one O atom has moved 0.8 Å off its site. At a charge of +3, it has 3 O at 1.59 Å, and one Y atom has moved 1.0 Å away from it. At a charge of +5, it has 4 O at 1.52 Å, and 2 O atoms have moved 1.0 Å towards it.", "The defect's own relaxation in DD-RSH-CAM gained 0.15 eV at +5, 0.12 eV at +4, 0.10 eV at +3, 0.12 eV at +2, 0.09 eV at +1, 0.05 eV at 0, 0.04 eV at −1, 0.05 eV at −2 and 0.04 eV at −3.", "The following capture's numbers are only for information, and aren't settled, since one of its two states isn't counted as stable. At a charge of −1 the defect can capture a hole from the valence-band top, which frees 4.37 eV. The atoms then rearrange, by 11.0 amu^½ Å in mass-weighted distance, and give 1.42 eV to phonons, so the emission peaks at 2.95 eV. Of that relaxation, 0.35 eV is the correction for the cell's size, mostly for the ions' polarisation beyond it. The motion and its forces are only those within the cell. An atom moves by 1.5 Å or more, even to the nearest copy of the final structure. Any error in DD-RSH-CAM's gap passes into these energies. So this capture's relaxation probably includes a step from one well to another, which one pair of parabolas doesn't describe, and no phonon energy, Huang–Rhys factor, barrier or width is given. This capture is at the level (0/−1), 4.37 eV above the valence-band top and 2.71 eV below the conduction-band bottom. That isn't among the levels above, since the state at a charge of 0 misses being stable by 0.47 eV where it comes nearest. In that state, with one unpaired electron and 87% of the atoms' spin on one P, two O and one Y, it has 2 O at 1.79 to 1.82 Å.", "At a charge of +5 the correction for the cell's size is 3.4 eV. It takes the charge as a point, and hasn't been tested here at so high a charge, so what rests on that state is less sure than usual.", "In our tests on oxides of Zn, Cd or main-group metals, DD-RSH-CAM's gap was usually wider than the measured one, in nine of them by 0.7 eV on average. So this gap may be too wide, and levels may lie nearer one edge or both than is given."]}, "run_times": ["HSE06 single point, with a search for lower states, in our DFT code, 2 runs (80 to 81 atoms): 388 to 865 s each on 8 vCPUs (AMD EPYC, Intel Xeon).", "HSE06 relaxation, with a search for lower states, in our DFT code, 11 runs (80 to 81 atoms): 232 to 3,548 s each on 8 vCPUs (AMD EPYC, Intel Xeon).", "HSE06 band edges of the host in our DFT code (40 atoms): 54 s on 16 vCPUs (AMD EPYC).", "HSE06 relaxation of the host's own cell in our DFT code (40 atoms): 318 s on 8 vCPUs (Intel Xeon).", "HSE06 band edges of the host in our DFT code (40 atoms): 151 s on 8 vCPUs (Intel Xeon).", "DD-RSH-CAM single point, with a search for lower states, in our DFT code, 2 runs (80 to 81 atoms): 528 to 1,485 s each on 8 vCPUs (AMD EPYC, Intel Xeon).", "DD-RSH-CAM relaxation, with a search for lower states, in our DFT code, 11 runs (80 to 81 atoms): 414 to 4,595 s each on 8 vCPUs (AMD EPYC, Intel Xeon).", "DD-RSH-CAM band edges of the host in our DFT code (40 atoms): 93 s on 16 vCPUs (AMD EPYC).", "DD-RSH-CAM relaxation of the host's own cell in our DFT code (40 atoms): 278 s on 8 vCPUs (AMD EPYC).", "DD-RSH-CAM band edges of the host in our DFT code (40 atoms): 675 s on 8 vCPUs (Intel Xeon).", "HSE06 single point of a reference in our DFT code (4 atoms): 20 s on 8 vCPUs (AMD EPYC).", "r²SCAN single point, with a search for lower states, in our DFT code, 6 runs (80 to 81 atoms): 51 to 187 s each on 8 vCPUs (AMD EPYC, Intel Xeon).", "r²SCAN single point of a reference in our DFT code (4 atoms): 3 s on 8 vCPUs (AMD EPYC).", "G₀W₀ of the host in our DFT code (40 atoms): 73 s on 16 vCPUs (Intel Xeon).", "G₀W₀ of a doped supercell in our DFT code, 4 runs (81 atoms): 88 to 238 s each on 16 vCPUs (Intel Xeon)."]}